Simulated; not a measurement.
{"formula": "Fe3B4", "space_group": "Immm", "property": "magnetic moments under pressure", "method": {"name": "r²SCAN, from cells of slightly less and more volume with the shape and atoms relaxed, at 0 K", "program": "dft", "known_error": "In our tests of r²SCAN on three strongly magnetic metals, the net moment's fall with pressure was within 12% of the measured one in two of them, but three times too small in YFe₂, and in 29 crystals whose d ln m/d ln V was 1 or more, another meta-GGA found no magnetic order in half, and typically differed by a factor of two in the rest."}, "notes": ["The remaining notes are on the crystal's structure and ground state.", "r²SCAN puts the magnetic metals Cr, Fe and Co too low in energy beside many of their compounds, so one that has been made can seem unstable, most of all where that element is among its competing phases.", "r²SCAN can give a metal moments that are too large, or that the real one lacks, and can choose the wrong order."], "structure": {"cell": {"a": 2.909, "b": 2.94, "c": 12.666}, "sites": [["Fe", "2a", 0, 0, 0], ["Fe", "4j", 0.5, 0, 0.316], ["B", "4i", 0, 0, 0.4323], ["B", "4j", 0.5, 0, 0.147]], "relaxed_in": "r²SCAN", "starting_structure": "a calculated one from the Alexandria database"}, "values": {"log_moment_slope_with_log_volume": 1.4, "hydrostatic_bulk_modulus_GPa": 262}, "ground_state": {"method": "r²SCAN", "program": "dft", "energy_above_hull_meV_per_atom": 72, "magnetic_order": "antiferromagnetic"}, "notes_on_the_results": {"notes": ["With 2% less and more volume (steps of 0.02 in ln V), and the shape and atoms relaxed, in the same magnetic order, the pressure changes by +5.45 and −5.01 GPa, which is a bulk modulus of 262 GPa. Each 1% of volume changes a by 0.47%, b by 0.26% and c by 0.27%.", "The integral of the spin density's size, which is 0.78 μB per atom, changes by −2.81% when squeezed and by +2.81% when stretched, so d ln m/d ln V is 1.40."]}, "run_times": {"this_property": ["r²SCAN relaxation in a fixed cell, 6 runs (14 atoms, 840 k-points, spin-polarised): from 14 s (1 step) to 24 s (4 steps) on 16 vCPUs (AMD EPYC), summing to 1.9 min."]}}